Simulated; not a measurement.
{"formula": "ZrMn6Sn6", "space_group": "P6/mmm", "property": "Raman spectrum", "method": {"name": "harmonic modes at Γ, from force constants by displacements in r²SCAN", "program": "The DFT code, with our own scripts for the modes and their symmetries", "known_error": "In our tests on 8 metals, half of 23 measured Raman lines were met within 2.1%, but three were 13 to 15% off."}, "notes": ["The lines' areas aren't calculated.", "Scattering by magnons is left out.", "The k-points can move a metal's low modes far: in our tests a denser mesh raised one by half in one metal, and made a large imaginary one real in another.", "The values leave out spin–orbit coupling.", "The remaining notes are on the crystal's structure and ground state.", "r²SCAN can give a metal moments that are too large, or that the real one lacks, and can choose the wrong order.", "r²SCAN's large moments on Mn made several metals' volumes over 5% too large in our tests."], "caution": "Some of these results are doubtful; see the notes after them.", "values": {"lines_allowed_by_symmetry": 8, "strongest_line_cm-1": null, "strongest_line_percent_of_area": null, "strongest_line_efficiency_1e-9_per_cm_per_sr": null, "total_efficiency_1e-9_per_cm_per_sr": null, "lines": [{"frequency_cm-1": 84, "symmetry": "E1g", "kinetic_energy_and_motion": "Sn 66%, Mn 34%"}, {"frequency_cm-1": 94, "symmetry": "E2g", "kinetic_energy_and_motion": "Sn 76%, Mn 24%"}, {"frequency_cm-1": 126, "symmetry": "E2g", "kinetic_energy_and_motion": "Sn 97%"}, {"frequency_cm-1": 127, "symmetry": "A1g", "kinetic_energy_and_motion": "Sn 100%"}, {"frequency_cm-1": 154, "symmetry": "E1g", "kinetic_energy_and_motion": "Mn 71%, Sn 29%"}, {"frequency_cm-1": 190, "symmetry": "A1g", "kinetic_energy_and_motion": "Mn 100%"}, {"frequency_cm-1": 205, "symmetry": "E1g", "kinetic_energy_and_motion": "Mn 96%"}, {"frequency_cm-1": 206, "symmetry": "E2g", "kinetic_energy_and_motion": "Mn 73%, Sn 27%"}], "optical_modes_by_where_symmetry_allows_them": {"Raman": "2A1g + 3E1g + 3E2g", "infrared": "4A2u + 5E1u", "neither Raman nor infrared": "3B1g + B1u + B2g + B2u + E2u"}}, "structure": {"cell": {"a": 5.562, "c": 9.138}, "sites": [["Zr", "1a", 0, 0, 0], ["Mn", "6i", 0.5, 0, 0.2453], ["Sn", "2c", "1/3", "2/3", 0], ["Sn", "2d", "1/3", "2/3", 0.5], ["Sn", "2e", 0, 0, 0.3286]], "relaxed_in": "r²SCAN", "starting_structure": "a calculated one from the Materials Project"}, "ground_state": {"method": "r²SCAN", "program": "dft", "energy_above_hull_meV_per_atom": 7, "magnetic_order": "antiferromagnetic"}, "notes_on_the_results": {"notes": ["In r²SCAN the crystal has no gap, so any laser would be in resonance.", "A separate calculation of its harmonic spectrum, by frozen waves, found no imaginary mode at its own wavevectors."]}, "run_times": {"this_property": ["r²SCAN finite-difference Γ-point phonons with their ground state (26 atoms, 243 k-points, spin-polarised): 82 min on 16 vCPUs (AMD EPYC)."]}}